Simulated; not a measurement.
{"formula": "Pd9PtGa2", "space_group": "P4/mmm", "property": "orbital make-up of the electronic states", "method": {"name": "r²SCAN, with Löwdin's projections of the states", "program": "our DFT code", "known_error": "In our tests on 61 crystals, our DFT code and VASP agreed within 0.05 eV on a centre and 1 point on a share nine times in ten, but another choice of orbitals often changes a share by 10 to 60% of itself, and typically moves a centre by 0.1 eV, or by 0.3 for an early metal's d and 0.7 for a metal's p."}, "notes": ["Our DFT code projects the states on free atoms' orbitals, made orthogonal by Löwdin's method, and our own script averages over energy, so counts and shares are approximate.", "A shell's centre is the mean energy of the middle 80% of its filled states, over all its element's atoms, and its marks are the means around their 10% and 90% points. Its count includes its share of the bonds, so a formally empty shell has one too.", "Energies are from the Fermi level, and states are counted down to −12 eV, or −17 for Ga 4s and Ga 4p. A shell may have gaps between its marks, so its centre is a mean and needn't be a level. Weight in a distant band can pull a mark far out, and the centre too.", "Densities of states are of both spins, and are converged to about 5%, except beside narrow peaks and in dips. Those at the Fermi level are averaged over about 0.1 eV, so beside a steep edge they take in its tail.", "The rest of the states lies in shells that aren't named, such as most elements' outer s, or in no orbital, as between the atoms. Most metals' empty p shells aren't projected on, so their neighbours' counts and shares take in part of that weight.", "These states are calculated without spin–orbit coupling, which would split Pt 5d."], "values": {"filled_shells": {"Pd 4d": {"electrons_per_atom": 9.3, "centre_eV": -2.71, "lower_mark_eV": -4.8, "upper_mark_eV": -0.7}, "Pt 5d": {"electrons_per_atom": 9.0, "centre_eV": -2.73, "lower_mark_eV": -4.9, "upper_mark_eV": -0.4}, "Ga 4s": {"electrons_per_atom": 1.2, "centre_eV": -6.79, "lower_mark_eV": -8.5, "upper_mark_eV": -1.1}, "Ga 4p": {"electrons_per_atom": 2.0, "centre_eV": -3.92, "lower_mark_eV": -5.8, "upper_mark_eV": -1.3}}, "states_at_the_fermi_level_per_eV_per_atom": 0.9, "mean_states_per_eV_per_atom_in_ranges_from_the_fermi_level": {"−1.5 to 0 eV": 1.41, "−0.3 to 0 eV": 1.39, "0 to 0.3 eV": 0.54, "0 to 1.5 eV": 0.36}, "shares_at_the_fermi_level_percent": {"Pd 4d": 80, "Pt 5d": 10, "Ga 4s": 2, "Ga 4p": 2, "the rest": 6}, "states_at_the_fermi_level_per_eV_per_atom_of_its_element": {"Pd 4d": 0.96, "Pt 5d": 1.12, "Ga 4s": 0.11, "Ga 4p": 0.1}}, "structure": {"cell": {"a": 3.92, "c": 11.51}, "sites": [["Pd", "1a", 0, 0, 0], ["Pd", "2e", 0, 0.5, 0.5], ["Pd", "2g", 0, 0, 0.3353], ["Pd", "4i", 0, 0.5, 0.1723], ["Pt", "1c", 0.5, 0.5, 0], ["Ga", "2h", 0.5, 0.5, 0.3342]], "relaxed_in": "r²SCAN", "starting_structure": "a calculated one from the Alexandria database"}, "ground_state": {"method": "r²SCAN", "program": "our DFT code", "energy_above_hull_meV_per_atom": 32, "magnetic_order": "none"}, "notes_on_the_results": {"notes": ["Within 1.5 eV of the Fermi level the density of states, per eV and atom and averaged over about 0.1 eV, is highest (2.02) at the lower end of that range. Within 1.5 eV of the Fermi level it is lowest (0.22) at the upper end of that range."]}, "run_times": {"this_property": ["Our DFT code, r²SCAN single point with density of states (12 atoms, 243 k-points, 1,734-point k-mesh for the density of states): 25 s on 16 vCPUs (AMD EPYC)."]}}